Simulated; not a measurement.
{"material": "amorphous Hf₅₃Zr₄₇ oxynitride with 13% N", "family": "amorphous high-κ oxides", "design": {"base": "Zr", "second": "Hf", "second_percent": 53, "third": null, "third_percent": 0, "fourth": null, "fourth_percent": 0, "nitrogen": 13}, "nominal_atomic_percent": {"Hf": 18.42, "N": 8.48, "O": 56.77, "Zr": 16.33}, "method": "One cell of this glass, which learned potentials quenched from the melt and DFT then relaxed. One cell's values scatter about the glass's. Springs kept the hot anions from pairing. So fast a quench leaves more disorder than a real glass has, and the composition may really crystallise or unmix. VASP then calculated the cells in r²SCAN+rVV10 at one k-point, without spin. A learned potential proposes how the ions follow a strain or a field, and directions in which it slides are pinned. That can leave one cell's modulus a fifth too high. The moduli are Voigt's averages, an upper bound. Neighbours are counted within 1.32 times the cation's usual distance to its three nearest anions, and their means are over the cations. The mean bond length averages each kind of bond's median. The formation energy is from the elements' crystals and molecules, with no correction. The electrons' responses are plain r²SCAN's. The spectrum is of independent electrons on a finer mesh, with the empty bands raised by HSE06's shift. Tauc's line is fitted where α is 30,000 to 200,000 per cm, and no gap is given where it ends well below the cells' lowest transitions. The index is at 633 nm, from ε∞ in a finite field, with that spectrum's dispersion.", "check_against_measurements": {"summary": "Against measurements on dense films and bulk glasses of oxides and oxynitrides, this method's mean error, and its root-mean-square error in a change, were: density 1% low and 5% (45 cases); Young's modulus 18% low and 21% (29 cases); index 1% high and 3% (34 cases); dielectric constant κ 3% low and 37% (76 cases); Tauc gap 13% low and 23% (31 cases, and 1 with no value). Over amorphous materials of all sorts, they were 1% high and 2% for 50 bond lengths, and 1% high and 13% for 53 coordination numbers. No formation energy or thermal conductivity was compared.", "properties": {"density": {"bar": "met", "least_change_taken_as_resolved": "12%"}, "Young's modulus": {"bar": "missed, with an error in a change of 21% (23% among films), against a bar of 11% and 64% for predicting no change", "least_change_taken_as_resolved": "26%"}, "refractive index": {"bar": "missed, with an error in a change of 4.1% among films, against a bar of 3.5% and 19% for predicting no change", "least_change_taken_as_resolved": "7%"}, "dielectric constant κ": {"bar": "missed, with an error in a change of 37% (45% among films), against a bar of 15% and 90% for predicting no change", "least_change_taken_as_resolved": "57%"}, "Tauc gap": {"bar": "missed, with an error in a change of 23%, against a bar of 9% and 39% for predicting no change", "least_change_taken_as_resolved": "26%"}, "mean bond length": {"bar": "missed, with an error in a change of 2.7% among films, against a bar of 2% and 22% for predicting no change", "least_change_taken_as_resolved": "4%"}, "mean coordination number": {"bar": "missed, with an error in a change of 13% (15% among films), against a bar of 10% and 69% for predicting no change", "least_change_taken_as_resolved": "17%"}}}, "known_limit": "In the comparison with measurements, five of nine films with much La or Zr had a calculated κ of 1.6 to 1.8 times the measured one, though two of LaLuO₃ had a third too little. So a rise in κ that comes from adding either may not be real.", "atoms_in_the_cell": {"Hf": 18, "N": 8, "O": 56, "Zr": 16}, "density_g_per_cm3": 7.966, "youngs_modulus_gpa": 162.396, "mean_coordination": 6.647, "mean_bond_length_angstrom": 2.137, "formation_energy_ev_per_atom": -3.427, "bulk_modulus_gpa": 154.748, "shear_modulus_gpa": 61.277, "failures": [], "structure_from_the_learned_potential": {"cubic_cell_side_angstrom": 10.608, "positions_angstrom": {"Hf": [[1.167, 2.112, 3.59], [4.419, 7.381, 7.995], [6.782, 4.439, 1.538], [2.767, 4.74, 2.938], [6.197, 10.261, 2.021], [4.49, 4.656, 9.762], [7.186, 1.831, 10.023], [0.668, 7.835, 2.168], [4.263, 2.047, 1.448], [2.102, 6.608, 10.233], [9.064, 1.179, 2.072], [6.025, 2.097, 4.468], [6.332, 3.64, 7.366], [10.067, 4.261, 1.317], [6.575, 9.294, 9.483], [2.879, 7.503, 4.998], [3.216, 10.325, 3.324], [9.449, 6.922, 10.072]], "N": [[2.307, 3.546, 4.554], [7.956, 3.03, 8.556], [2.404, 1.17, 1.981], [4.908, 0.935, 3.113], [0.09, 3.565, 10.137], [9.914, 2.886, 2.924], [7.54, 2.581, 5.85], [8.027, 0.033, 8.93]], "O": [[7.214, 5.061, 6.175], [1.864, 0.427, 4.754], [3.256, 5.501, 0.857], [10.334, 10.598, 3.052], [6.405, 8.5, 0.762], [9.959, 1.648, 7.776], [10.337, 0.847, 0.369], [3.13, 5.689, 8.582], [10.29, 8.681, 9.232], [4.357, 3.488, 8.035], [1.483, 3.629, 1.843], [3.35, 2.67, 10.252], [1.804, 8.275, 0.618], [9.935, 4.536, 6.068], [4.363, 6.295, 6.077], [5.793, 5.703, 0.347], [7.044, 7.188, 5.112], [0.601, 6.46, 8.898], [0.401, 10.063, 7.093], [5.012, 3.704, 5.492], [2.114, 8.642, 3.329], [3.977, 6.372, 3.515], [5.333, 0.682, 0.24], [7.472, 1.153, 3.281], [1.424, 3.345, 7.385], [5.97, 1.571, 8.214], [7.085, 9.019, 3.36], [7.725, 0.278, 0.829], [6.088, 0.475, 5.786], [9.11, 5.547, 3.684], [6.954, 3.885, 3.596], [2.771, 8.163, 7.248], [0.43, 6.117, 0.89], [4.118, 7.476, 10.02], [1.679, 0.895, 9.05], [4.593, 3.78, 2.46], [3.303, 1.222, 6.901], [1.295, 6.238, 3.415], [9.552, 7.267, 6.661], [8.219, 2.978, 0.946], [5.779, 3.217, 0.155], [10.428, 1.703, 5.231], [6.241, 8.271, 7.339], [9.369, 8.08, 1.292], [4.417, 9.102, 2.115], [8.477, 9.974, 5.789], [6.361, 6.266, 2.691], [4.715, 9.709, 8.714], [1.747, 5.96, 6.051], [9.783, 8.037, 3.843], [5.835, 5.594, 8.316], [7.779, 7.709, 9.231], [4.325, 8.983, 4.899], [8.454, 5.632, 1.062], [0.948, 8.224, 5.451], [8.836, 5.536, 8.662]], "Zr": [[6.328, 9.15, 5.304], [5.825, 5.566, 4.643], [8.173, 7.316, 2.766], [9.908, 3.777, 8.233], [1.411, 2.092, 0.134], [10.32, 9.896, 4.926], [7.867, 0.978, 7.021], [4.037, 1.049, 8.656], [4.81, 7.242, 1.385], [2.963, 4.307, 6.495], [1.3, 1.377, 6.771], [8.881, 3.552, 4.658], [10.492, 6.279, 5.058], [0.737, 8.023, 7.512], [10.141, 0.052, 9.138], [7.679, 6.678, 7.338]]}}, "structure_relaxed_by_dft": {"cubic_cell_side_angstrom": 10.579, "positions_angstrom": {"Hf": [[1.179, 2.138, 3.579], [4.447, 7.388, 8.015], [6.742, 4.414, 1.529], [2.759, 4.761, 2.918], [6.169, 10.24, 2.068], [4.452, 4.629, 9.742], [7.22, 1.873, 9.962], [0.633, 7.865, 2.158], [4.267, 2.053, 1.438], [2.069, 6.589, 10.219], [9.038, 1.105, 2.018], [5.993, 2.094, 4.453], [6.306, 3.637, 7.354], [10.005, 4.281, 1.386], [6.674, 9.357, 9.685], [2.862, 7.494, 4.981], [3.187, 10.306, 3.321], [9.397, 6.894, 10.041]], "N": [[2.3, 3.582, 4.554], [7.951, 3.078, 8.53], [2.383, 1.201, 1.97], [4.862, 0.958, 3.106], [0.074, 3.608, 10.151], [9.882, 2.799, 2.886], [7.522, 2.566, 5.83], [8.055, 0.09, 8.893]], "O": [[7.182, 5.046, 6.157], [1.827, 0.439, 4.741], [3.216, 5.468, 0.86], [10.291, 10.476, 2.997], [6.456, 8.381, 0.915], [9.965, 1.68, 7.765], [10.3, 0.868, 0.342], [3.114, 5.684, 8.574], [10.273, 8.637, 9.193], [4.323, 3.48, 8.007], [1.45, 3.642, 1.877], [3.337, 2.688, 10.226], [1.798, 8.278, 0.616], [9.904, 4.527, 6.044], [4.321, 6.26, 6.043], [5.742, 5.678, 0.345], [7.074, 7.132, 5.007], [0.573, 6.391, 8.872], [0.414, 10.035, 7.073], [5.0, 3.679, 5.485], [2.084, 8.645, 3.327], [3.975, 6.389, 3.48], [5.332, 0.666, 0.266], [7.414, 1.117, 3.206], [1.442, 3.347, 7.383], [5.963, 1.604, 8.191], [7.072, 9.014, 3.386], [7.687, 0.126, 0.766], [6.068, 0.463, 5.756], [9.179, 5.45, 3.557], [6.952, 3.852, 3.58], [2.785, 8.151, 7.259], [0.408, 6.136, 0.916], [4.078, 7.466, 10.027], [1.713, 0.89, 9.041], [4.601, 3.792, 2.444], [3.316, 1.148, 6.886], [1.335, 6.263, 3.422], [9.531, 7.244, 6.628], [8.18, 2.933, 0.962], [5.757, 3.195, 0.147], [10.383, 1.709, 5.205], [6.191, 8.182, 7.185], [9.321, 8.081, 1.269], [4.392, 9.099, 2.108], [8.453, 9.933, 5.764], [6.331, 6.203, 2.677], [4.859, 9.655, 8.756], [1.704, 5.991, 6.087], [9.732, 7.982, 3.829], [5.801, 5.59, 8.293], [7.737, 7.75, 9.197], [4.286, 8.982, 4.877], [8.394, 5.621, 1.013], [0.948, 8.214, 5.428], [8.78, 5.545, 8.626]], "Zr": [[6.292, 9.1, 5.301], [5.807, 5.539, 4.627], [8.093, 7.32, 2.726], [9.922, 3.813, 8.218], [1.406, 2.124, 0.146], [10.297, 9.847, 4.903], [7.824, 0.941, 6.966], [4.042, 0.998, 8.643], [4.773, 7.211, 1.414], [2.97, 4.344, 6.508], [1.305, 1.378, 6.743], [8.883, 3.501, 4.638], [10.465, 6.248, 5.014], [0.748, 7.957, 7.482], [10.162, 0.049, 9.076], [7.659, 6.669, 7.293]]}}, "run_times": ["melt and quench on the learned potential PET-MAD-S 1.6, 6 runs (98 to 103 atoms): 3,964 to 7,772 s each on 4 vCPUs (AMD EPYC, Intel Xeon).", "r²SCAN+rVV10 relaxation in VASP, 6 runs (98 to 103 atoms): 253 to 868 s each on 16 vCPUs (AMD EPYC, Intel Xeon).", "r²SCAN response to a field in VASP, 4 runs (98 to 103 atoms): 1,109 to 1,360 s each on 16 vCPUs (AMD EPYC, Intel Xeon).", "r²SCAN+rVV10 force constants in VASP, 4 runs (98 to 103 atoms): 480 to 916 s each on 16 vCPUs (AMD EPYC, Intel Xeon).", "r²SCAN+rVV10 elastic constants in VASP, 6 runs (98 to 103 atoms): 768 to 1,756 s each on 16 vCPUs (AMD EPYC, Intel Xeon).", "HSE06 levels in VASP, 4 runs (98 to 103 atoms): 182 to 345 s each on 16 vCPUs (AMD EPYC, Intel Xeon).", "r²SCAN optical spectrum in VASP, 4 runs (98 to 103 atoms): 581 to 946 s each on 16 vCPUs (AMD EPYC)."]}